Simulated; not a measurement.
{"formula": "NdPdP", "space_group": "P6_3/mmc", "property": "Bader charges", "method": {"name": "r²SCAN, with Bader's analysis of the density", "program": "our DFT code", "known_error": "In our tests on ten compounds of lanthanides with 4f in the core, our DFT code's charge on the lanthanide was 0.03 to 0.08 e higher than VASP's, and no other element's differed by more."}, "notes": ["A Bader charge is not an oxidation state: in a salt it's usually smaller, and in an alloy it also counts how the atoms share the space.", "Our own script averages the atoms' charges, and gives any maximum of the density on a bond between two like atoms of a non-metal or metalloid to those atoms.", "Electrons between the atoms, as in an electride, count as an atom's unless the density has a maximum there.", "The remaining notes are on the crystal's structure and ground state.", "Nd is calculated as trivalent, with its 4f electrons held in the core, so their moment and levels are left out. Its PAW file is pslibrary's, regenerated with an added f projector that was set by agreement with VASP."], "structure": {"cell": {"a": 4.213, "c": 7.886}, "sites": [["Nd", "2a", 0, 0, 0], ["Pd", "2c", "1/3", "2/3", 0.25], ["P", "2d", "1/3", "2/3", 0.75]], "relaxed_in": "r²SCAN", "starting_structure": "a measured one from the Crystallography Open Database"}, "values": {"mean_charges_e": {"Nd": 1.7, "Pd": -0.65, "P": -1.05}, "mean_basin_volumes_Å3": {"Nd": 18.9, "Pd": 20.3, "P": 21.5}}, "ground_state": {"method": "r²SCAN", "program": "our DFT code", "energy_above_hull_meV_per_atom": 0, "magnetic_order_without_4f_moments": "none"}, "run_times": {"this_property": ["Our DFT code, r²SCAN single point with Bader charges (6 atoms, 1,008 k-points): 15 s on 4 vCPUs (AMD EPYC)."]}}